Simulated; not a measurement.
{"step": "cyclo[CH2CHCHCH2CHCHCHCH]* + O* → cyclo[CH2CHCHCHCHCHCHCH]* + OH*", "face": "Rh(100)", "about": "Part of a network of reactions for the thermal atomic layer deposition of Rh on itself. The slab was cut from the crystal at rev-vdW-DF2's lattice (a = 3.811 Å), and is 7.6 Å thick, with its lowest 60% of atoms held. In rev-vdW-DF2 its surface energy is 14% above that of the lowest face that was tried, (111). In rev-vdW-DF2's tests of this slab with Cl, CO and an adatom, a finer k-mesh than the energies' moved an energy of adsorption by up to 0.01 eV (0.6%), a wider cell (where the site was the same) by 0.007 eV (0.4%), and more held layers by 0.02 eV (1.1%), where the percentages are of those energies' mean size.", "method": "Plane-wave PAW DFT in our DFT code. rev-vdW-DF2 made the structures and vibrations, from starts that learned potentials proposed, and r²SCAN+rVV10, optB88-vdW and RPBE are single points on those structures. optB88-vdW is close kin to rev-vdW-DF2, so their agreement shows little, and RPBE has no dispersion, so it binds large fragments too weakly. A star marks what is adsorbed. Each fragment is alone in its cell on a clean face, where a film that grows is crowded and rough. Energies are electronic, with no zero-point energy unless they say so. The slab is Rh80, with its lowest 48 atoms held, in a cell of 1.16 nm² by 25 Å, with a dipole correction. Its k-mesh is 2×2 shifted for structures and 3×3 for energies, which are extrapolated from a Gaussian smearing of 0.2 eV. Each energy had a search for lower electronic states. rev-vdW-DF2's also tested for a magnet, and the other methods have spin only where it found one. Wavenumbers are with the slab held still, so by the reduced mass the stretch of a bond to one of its atoms is too low, by up to about half where that atom is much the lighter. Reactants and products are each at their lowest found, and apart, from runs that aren't among those timed here. Atoms count as bonded within 1.22 times the sum of their covalent radii plus 0.1 Å, and hollows of different stacking aren't told apart.", "search": "The learned potential PET-MAD began 18 scans and 40 guesses with the bonds half made, and refined the lowest, which it also tried at 24 other places. Another learned potential climbed from 32 copies of the lowest tops. DFT tried 4 of the lowest paths, and a lower one may exist. Moves between sites and conformers are taken to be faster than the step. One calculator jumped between all these structures, which is the likely cause of any warning on its trajectory's energy.", "known_errors": ["Against 15 barriers of small molecules on Ru, Rh, Ir and NiAl, derived from measurements (three are those of functionals that match molecular beams, one of them RPBE), the mean absolute error was 0.41 eV (46% of the mean size) in rev-vdW-DF2, 0.50 (55%) in r²SCAN+rVV10, 0.35 (39%) in optB88-vdW and 0.16 (18%) in RPBE. On average rev-vdW-DF2 put the 7 from the gas 0.56 eV (77%) too low, the 5 splittings on the surface 0.29 eV (31%) too low and the 3 recombinations 0.28 eV (22%) too high. In rev-vdW-DF2, 29 differences between them of over 0.2 eV (0.87 on average) were 58% off, and 86% had the right sign. So rev-vdW-DF2 missed our pass mark (0.2 eV and 25%, with differences under 50% off and 85% right in sign). RPBE met it. Trends between faces are barely tested. No measured case had a halogen, a precursor or a large ligand, or was on Mo or a silicide.", "A random 162 steps were searched again on PET-MAD alone, about three times as hard and from another seed. In rev-vdW-DF2 its top was over 0.1 eV lower (about 14% of a typical barrier) in 24, and that much higher in 11. Only 10 of the lower ones were converged saddles that lead to the products, and those were at most 0.5 eV lower.", "As a test of the program alone, VASP made r²SCAN+rVV10 single points on the same structures for 1099 steps of smaller fragments without spin. Its barriers differed from our DFT code's by a mean 0.004 eV (0.6% of their mean size), and by at most 0.03."], "outcome": "The top is a saddle that was converged on DFT's forces, with a negative curvature along its mode. DFT relaxations from its two sides gave the structures before and after it. Those could stop at 0.05 eV/Å, so either may be a shelf and no true minimum.", "top_above_the_reactants_eV": {"rev-vdW-DF2": 1.09, "r²SCAN+rVV10": 1.19, "optB88-vdW": 1.12, "RPBE": 1.14, "range": "0.10 eV, 9% of their mean size (0.10 eV without RPBE)"}, "reaction_energy_eV": {"rev-vdW-DF2": -0.51, "r²SCAN+rVV10": -0.54, "optB88-vdW": -0.52, "RPBE": -0.61, "range": "0.10 eV, 18% of their mean size (0.03 eV without RPBE)", "signs": "agree"}, "rates": {"about": "By transition-state theory, at kT/h over the highest in free energy of the top and the two sides, with no tunnelling, diffusion or count of equivalent paths. Where two fragments meet, a constant is per site, and is to be multiplied by both coverages. The adsorbate's atoms vibrate harmonically on a rigid slab, with imaginary modes and those under 50 cm⁻¹ raised to that, which understates the entropy of what is loosely bound.", "°C": [200, 300, 400], "forward": {"rev-vdW-DF2_zero_point_change_to_the_top_eV": -0.13, "rev-vdW-DF2_prefactor_over_the_top_at_300_°C_per_s": "1.9e+12", "log10_rate_constant_per_s": {"rev-vdW-DF2": [2.0, 3.8, 5.1], "r²SCAN+rVV10": [0.9, 2.9, 4.3], "optB88-vdW": [1.7, 3.6, 4.9], "RPBE": [1.5, 3.4, 4.8], "range": [1.1, 0.9, 0.8], "range_without_RPBE": [1.1, 0.9, 0.8]}}, "backward": {"rev-vdW-DF2_zero_point_change_to_the_top_eV": -0.18, "rev-vdW-DF2_prefactor_over_the_top_at_300_°C_per_s": "1.8e+12", "log10_rate_constant_per_s": {"rev-vdW-DF2": [-2.9, -0.3, 1.6], "r²SCAN+rVV10": [-4.3, -1.4, 0.6], "optB88-vdW": [-3.4, -0.6, 1.3], "RPBE": [-4.5, -1.6, 0.5], "range": [1.6, 1.3, 1.1], "range_without_RPBE": [1.4, 1.1, 1.0]}}}, "in_rev-vdW-DF2": {"apart": {"cyclo[CH2CHCHCH2CHCHCHCH]*": "C to 1 Rh (×6)", "O*": "O to 4 Rh", "cyclo[CH2CHCHCHCHCHCHCH]*": "C to 1 Rh (×7)", "OH*": "O to 2 Rh"}, "along_the_path": {"before": {"eV_against_the_top_on_the_structures_mesh": -0.82, "parting_C7–H8_Å": 1.1, "forming_H8–O19_Å": 2.58, "bonded": "C to 1 Rh (×6); O to 2 Rh"}, "top": {"eV_against_the_top_on_the_structures_mesh": 0.0, "parting_C7–H8_Å": 1.33, "forming_H8–O19_Å": 1.3, "bonded": "C to 1 Rh (×6); O to 2 Rh"}, "after": {"eV_against_the_top_on_the_structures_mesh": -1.38, "parting_C7–H8_Å": 2.85, "forming_H8–O19_Å": 0.98, "bonded": "C to 1 Rh (×6); C to 2 Rh; O to 2 Rh"}}, "at_the_top": {"bonds_to_the_slab_Å": {"C1–Rh(s)": [2.17], "C3–Rh(s)": [2.23], "C5–Rh(s)": [2.23], "C10–Rh(s)": [2.16], "C12–Rh(s)": [2.14], "C17–Rh(s)": [2.13], "O19–Rh(s)": [1.96, 1.99]}, "own_bonds_Å": {"C1–C3": 1.46, "C3–C5": 1.43, "C5–C7": 1.46, "C7–H8": 1.33, "C7–C10": 1.48, "C10–C12": 1.47, "C12–C14": 1.53, "C1–C17": 1.43, "C14–C17": 1.52}, "bader_charge_e": -0.81, "bader_charges_e": {"C1": -0.1, "C3": -0.09, "C5": -0.07, "C7": -0.13, "C10": -0.09, "C12": -0.08, "C14": 0.06, "C17": -0.07, "O19": -0.83}, "work_function_eV": {"clean": 5.37, "with_it": 4.44}, "d_band_centre_of_the_bonded_atoms_when_clean_eV": -1.69, "largest_move_of_a_slab_atom_Å": 0.14, "wavenumbers_cm-1": "1442i 88 95 141 185 239 266 291 313 337 362 370 391 429 478 496 579 619 676 695 741 765 791 800 828 842 886 927 933 938 990 1023 1046 1166 1175 1211 1225 1260 1269 1301 1321 1331 1341 1381 1392 1401 1425 1440 2786 2844 2848 2880 2905 2936 2966 2980 2996", "structure_Å": "C1 0.00 0.00 1.97; H2 -1.02 -0.44 2.08; C3 -0.02 1.45 2.02; H4 -1.05 1.84 2.15; C5 0.96 2.45 2.35; H6 0.46 3.37 2.67; C7 2.40 2.54 2.60; H8 2.52 3.73 2.03; H9 2.62 3.01 3.58; C10 3.48 1.64 2.13; H11 4.46 2.04 2.44; C12 3.48 0.17 2.10; H13 4.48 -0.19 2.37; C14 2.41 -0.63 2.85; H15 2.22 -0.13 3.82; H16 2.86 -1.61 3.08; C17 1.08 -0.92 2.19; H18 0.72 -1.93 2.41; O19 2.37 4.89 1.47; Rh(s) 0.98 -0.53 0.10; Rh(s) 0.90 2.21 0.13; Rh(s) 3.64 2.18 0.05; Rh(s) 3.63 -0.46 0.06; Rh(s) 0.92 4.92 0.11; Rh(s) 3.73 4.94 0.07"}}, "run_times": ["a search for a fragment's poses with the learned potential PET-MAD (98 atoms): 629 s on 16 vCPUs (Intel Xeon).", "a search for a step's saddles with the learned potential PET-MAD (99 atoms): 2,262 s on 16 vCPUs (AMD EPYC).", "rev-vdW-DF2 search for a saddle and its ends in our DFT code, with the learned potential PET-MAD choosing the steps, 2 runs (99 atoms): 830 to 954 s each on 16 vCPUs (AMD EPYC).", "rev-vdW-DF2 relaxation of a slab in our DFT code (80 atoms): 67 s on 16 vCPUs (Intel Xeon).", "rev-vdW-DF2 single point on a slab in our DFT code, with a search for lower electronic states, 3 runs (80 to 99 atoms): 36 to 563 s each on 16 vCPUs (AMD EPYC).", "r²SCAN+rVV10 single point on a slab in our DFT code, with a search for lower electronic states, 2 runs (80 to 99 atoms): 157 to 281 s each on 16 vCPUs (AMD EPYC, Intel Xeon).", "optB88-vdW single point on a slab in our DFT code, with a search for lower electronic states, 2 runs (80 to 99 atoms): 129 to 147 s each on 16 vCPUs (Intel Xeon).", "RPBE single point on a slab in our DFT code, with a search for lower electronic states, 2 runs (80 to 99 atoms): 64 to 153 s each on 16 vCPUs (AMD EPYC, Intel Xeon).", "searches for saddles and their ends with a learned potential, and not DFT (99 atoms): 16 s on one shared H100.", "rev-vdW-DF2 force constants of an adsorbate by finite differences in our DFT code, 4 runs (99 atoms): 592 to 2,061 s each on 16 vCPUs (AMD EPYC, Intel Xeon)."]}